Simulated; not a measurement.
{"material": "amorphous SiO₂/largely crystalline HfO₂ with an oxide layer of 50% Be and 50% Mg, at 10.9×10¹⁴ cations/cm²", "family": "thinner and thicker dipole layers between amorphous silica and largely crystalline hafnia", "design": {"dopant": "Be", "codopant": "Mg", "share": 50, "cations": 12}, "added_cations_1e14_per_cm2": {"Be": 5.44, "Mg": 5.44}, "method": "Learned potentials made this structure. NEP89 quenched the two films, and PET-MAD relaxed them, and then, with every mass set to 25 u, melted the middle of the stack at 5000 K, held it at 3200 K for 4.5 ps, cooled it to 1400 K in 9 ps and then to 100 K, and relaxed it. r²SCAN at 500 eV (PAW, Γ point, dipole correction) then relaxed it for up to 12 steps, towards 0.12 eV/Å. Atoms tagged 0 stayed where the potentials put them, and those tagged 2 moved as one body. The undoped stacks' and crystalline oxides' values were calculated beforehand in the DFT code, with the same PAW files. A threshold shift is the vacuum step of a blank, which is the same stack with a layer of HfO₂, less this stack's. The blank's layer has as many cations as this one. What HSE06 adds to the blank is taken from a blank with eight. No cell was tested for whether bonds still join the silica to the hafnia.", "check_against_measurements": "At this dose the method failed its check. With La, Al and Y, mean shifts from the blank were 0.37 V off, where predicting no shift gives 0.29, though the three came out in the measured order. From the stack with no layer, which wasn't the check's zero, they were 0.20 V off. The measured values were interpolated or scaled from other doses, and the other elements and quantities are unchecked at this one. No measured shift was compared for Be. Measured with Mg alone, in other stacks: −0.2 V (Ritzenthaler et al., ICICDT 2015) and −0.5 V (Sato et al., VLSI Symposium 2008), both at unknown doses.", "limits": "There is no silicon channel, gate metal or fixed charge, and the layer was put at the interface by hand. The potentials have no explicit long-range electrostatics. PET-MAD's energies favour large dipoles more than r²SCAN's do, so it probably exaggerates differences between layers. The slab's free faces can set its gap. The melt's height is fixed by an assumed volume for each oxide, which the added thickness mostly repeats.", "note": "This is one small glass. Its step scatters from glass to glass by 0.6 to 1.2 V, depending on the layer, so only the mean of many is a prediction. A state's shares are as the DFT code divides it among the atoms, and another division would give other shares.", "zero_of_the_shifts": "The blank only adds HfO₂ to HfO₂, which should shift nothing, yet its vacuum step lies 0.41 ± 0.05 V from that of the stack with no layer, for an unknown cause. So the zero of these shifts is unsure by about that much, and those from the blank were mostly more negative than the measured ones. This layer's mean shift is negative from the blank and positive from the stack with no layer, so the calculation doesn't show which way it moves a threshold.", "threshold_shift_of_all_cells_V": {"mean": -0.399, "standard_error": 0.084, "cells": 128, "mean_from_the_stack_with_no_layer": 0.011}, "r2SCAN": {"vacuum_step_hafnia_less_silica_eV": -1.049, "slab_gap_eV": 4.332, "highest_filled_state_shares": {"O": 0.95, "Si": 0.01, "Hf": 0.03, "Mg": 0.01, "Be": 0.0}, "lowest_empty_state_shares": {"O": 0.4, "Si": 0.0, "Hf": 0.59, "Mg": 0.0, "Be": 0.01}, "threshold_shift_V": -0.389, "largest_force_left_eV_per_angstrom": 0.11, "dopants": {"Be": {"effective_coordination_number": 3.48, "oxygen_bond_angstrom": 1.601, "share_of_its_oxygens_on_Si": 0.19, "share_of_its_oxygens_on_Hf": 0.69}, "Mg": {"effective_coordination_number": 4.5, "oxygen_bond_angstrom": 2.02, "share_of_its_oxygens_on_Si": 0.5, "share_of_its_oxygens_on_Hf": 0.45}}, "Si_O_Si_bridges": 42, "oxygens_on_one_Si": 12, "O_O_bonds": 0}, "structure_from_the_learned_potentials": {"cell_angstrom": [10.5, 10.5, 28.0], "elements": "O Si Si O O Si Si O O Si O O O O O O Si Si O O O O O Si O O O O O Si O O Si Si Si O O O O O Si O Si O O Si O Si O O O O O O Si Si Si O Si O Si O O O O O Si Si Si O O O O O Hf O O O O O Hf O Hf O Hf O O O O Hf O O O O O Hf O Hf Hf O Hf O O Hf Hf O O O O Hf O O Hf O O Hf Hf O Hf Hf O Hf Hf O O O Hf O O O O Hf O Hf O O Hf Hf O O O O O O Mg Be O Be O O Mg Be Mg O Mg Be Mg Be O O Be Mg O O O O O O", "tags": "100010010110110111110011000011111010011100101100100110011100101100100111222212212121221211222221122221211212112212211212111111212112211222111111111111111111111111111111", "positions_angstrom": [[3.607, 4.319, 9.483], [0.858, 0.258, 6.468], [0.683, 7.931, 6.12], [0.767, 7.976, 7.75], [7.654, 2.264, 12.786], [5.648, 7.048, 6.375], [1.409, 3.101, 6.533], [6.96, 7.384, 14.12], [6.904, 7.275, 5.323], [3.786, 0.811, 11.249], [10.307, 0.667, 12.328], [8.52, 2.298, 7.996], [5.175, 1.073, 12.182], [8.146, 10.098, 11.444], [2.857, 6.079, 7.84], [4.104, 9.86, 10.64], [5.314, 4.434, 13.499], [6.335, 2.206, 11.827], [10.087, 8.621, 12.594], [2.133, 8.659, 9.704], [10.346, 3.455, 6.275], [1.143, 9.414, 5.586], [2.725, 1.004, 12.463], [9.774, 9.828, 11.57], [4.306, 6.373, 5.719], [8.108, 4.556, 6.774], [7.948, 8.412, 7.407], [8.141, 2.042, 5.522], [8.482, 7.84, 10.531], [7.818, 2.734, 9.441], [1.829, 6.034, 10.223], [3.058, 7.975, 12.113], [6.442, 6.898, 12.684], [8.178, 8.204, 5.786], [7.284, 8.903, 10.779], [1.36, 10.481, 7.991], [1.685, 6.778, 5.592], [1.396, 3.529, 10.702], [6.531, 9.364, 9.429], [3.701, 6.343, 15.6], [8.206, 0.493, 6.076], [6.148, 6.028, 7.523], [1.049, 5.133, 11.3], [6.993, 0.261, 7.171], [1.555, 5.167, 12.794], [3.405, 8.385, 10.622], [1.627, 2.932, 8.12], [8.802, 3.104, 6.599], [10.354, 9.671, 10.023], [5.395, 8.51, 7.104], [6.852, 3.969, 9.025], [8.945, 3.056, 10.536], [4.176, 7.095, 9.905], [9.749, 0.4, 6.59], [2.838, 5.842, 6.246], [2.498, 3.13, 9.504], [8.602, 6.233, 10.664], [9.99, 5.578, 11.147], [6.639, 9.308, 7.839], [1.596, 1.596, 5.9], [10.169, 7.841, 14.037], [2.412, 4.269, 5.96], [6.18, 8.225, 11.763], [6.709, 1.842, 10.28], [9.667, 7.594, 5.597], [8.064, 9.692, 5.081], [3.2, 5.903, 9.38], [0.899, 9.18, 8.841], [7.376, 5.182, 8.091], [8.424, 5.88, 9.087], [10.116, 2.994, 13.052], [3.275, 1.801, 10.045], [4.602, 6.544, 21.107], [4.272, 8.293, 22.918], [3.123, 10.044, 22.492], [7.08, 4.794, 22.872], [8.361, 4.744, 18.456], [9.525, 8.297, 22.915], [7.123, 10.047, 20.913], [9.412, 8.601, 15.268], [0.459, 1.294, 21.386], [0.086, 2.841, 17.467], [5.716, 4.793, 21.394], [8.104, 9.912, 16.993], [3.126, 3.044, 22.49], [1.828, 4.799, 22.868], [9.109, 4.386, 15.509], [7.129, 6.538, 20.91], [3.124, 1.419, 19.108], [9.392, 1.184, 16.996], [4.599, 3.044, 21.099], [4.598, 10.047, 21.108], [9.85, 6.548, 21.102], [1.827, 1.294, 22.858], [9.524, 4.799, 22.919], [1.864, 10.201, 18.779], [3.552, 7.447, 18.088], [8.379, 6.544, 22.495], [5.714, 1.296, 21.397], [9.522, 1.29, 22.914], [8.378, 3.045, 22.5], [3.636, 9.927, 17.657], [1.874, 3.048, 20.906], [1.773, 2.925, 18.718], [7.164, 6.475, 18.621], [7.129, 3.045, 20.914], [5.628, 6.005, 17.384], [9.85, 3.048, 21.11], [0.684, 1.268, 19.321], [3.11, 4.387, 15.99], [9.844, 10.044, 21.097], [7.083, 8.294, 22.864], [10.01, 4.751, 17.185], [1.874, 10.041, 20.905], [1.878, 6.544, 20.906], [7.136, 2.973, 18.644], [9.76, 8.33, 17.33], [4.268, 1.299, 22.918], [7.36, 10.007, 18.878], [3.126, 6.543, 22.493], [3.214, 4.799, 18.137], [4.424, 1.478, 17.535], [1.97, 6.509, 18.77], [6.645, 4.429, 14.404], [0.793, 4.756, 19.198], [0.359, 10.111, 17.329], [0.465, 4.798, 21.391], [8.446, 1.238, 18.919], [1.831, 8.296, 22.862], [9.303, 1.356, 15.002], [0.978, 8.344, 19.214], [8.377, 10.043, 22.494], [7.08, 1.298, 22.873], [3.062, 7.489, 14.007], [5.85, 8.454, 19.173], [4.27, 4.79, 22.913], [0.463, 8.298, 21.387], [5.712, 8.295, 21.394], [0.41, 6.632, 17.391], [3.72, 9.224, 14.619], [5.97, 4.771, 19.38], [5.904, 1.128, 19.046], [7.751, 2.427, 16.827], [2.783, 2.533, 16.866], [0.11, 4.715, 14.097], [8.915, 2.9, 12.034], [5.338, 3.291, 17.558], [4.94, 4.758, 18.161], [8.513, 8.252, 18.969], [5.364, 8.48, 16.573], [7.26, 8.519, 15.715], [4.402, 9.627, 16.01], [4.021, 0.586, 13.976], [9.566, 6.368, 13.91], [7.878, 2.919, 14.908], [9.769, 1.502, 13.591], [7.945, 5.877, 14.988], [4.61, 8.633, 18.096], [7.432, 5.907, 11.781], [1.242, 4.649, 15.754], [4.604, 7.001, 16.754], [1.132, 2.103, 12.074], [8.146, 6.927, 16.816], [1.23, 7.763, 14.473], [4.866, 0.668, 15.742], [5.525, 3.589, 12.106], [5.054, 6.027, 12.991], [4.047, 3.811, 14.299]]}, "structure_after_r2SCAN": {"cell_angstrom": [10.5, 10.5, 28.0], "elements": "O Si Si O O Si Si O O Si O O O O O O Si Si O O O O O Si O O O O O Si O O Si Si Si O O O O O Si O Si O O Si O Si O O O O O O Si Si Si O Si O Si O O O O O Si Si Si O O O O O Hf O O O O O Hf O Hf O Hf O O O O Hf O O O O O Hf O Hf Hf O Hf O O Hf Hf O O O O Hf O O Hf O O Hf Hf O Hf Hf O Hf Hf O O O Hf O O O O Hf O Hf O O Hf Hf O O O O O O Mg Be O Be O O Mg Be Mg O Mg Be Mg Be O O Be Mg O O O O O O", "tags": "100010010110110111110011000011111010011100101100100110011100101100100111222212212121221211222221122221211212112212211212111111212112211222111111111111111111111111111111", "positions_angstrom": [[3.664, 4.282, 9.431], [0.858, 0.258, 6.468], [0.683, 7.931, 6.12], [0.767, 7.976, 7.75], [7.698, 2.122, 12.684], [5.648, 7.048, 6.375], [1.409, 3.101, 6.533], [6.895, 7.153, 13.976], [6.904, 7.275, 5.323], [3.835, 0.723, 11.134], [10.343, 0.542, 12.232], [8.52, 2.298, 7.996], [5.228, 0.913, 12.074], [8.129, 9.964, 11.499], [2.857, 6.079, 7.84], [4.154, 9.798, 10.476], [5.28, 4.229, 13.316], [6.385, 2.043, 11.719], [10.148, 8.471, 12.473], [2.096, 8.646, 9.738], [10.346, 3.455, 6.275], [1.143, 9.414, 5.586], [2.759, 0.825, 12.338], [9.764, 9.706, 11.518], [4.306, 6.373, 5.719], [8.108, 4.556, 6.774], [7.948, 8.412, 7.407], [8.141, 2.042, 5.522], [8.49, 7.752, 10.517], [7.822, 2.729, 9.412], [1.89, 5.989, 10.2], [3.122, 7.911, 12.032], [6.385, 6.71, 12.534], [8.178, 8.204, 5.786], [7.281, 8.798, 10.766], [1.36, 10.481, 7.991], [1.685, 6.778, 5.592], [1.476, 3.496, 10.709], [6.572, 9.336, 9.427], [3.673, 6.047, 15.385], [8.206, 0.493, 6.076], [6.148, 6.028, 7.523], [1.1, 5.1, 11.265], [6.993, 0.261, 7.171], [1.609, 5.227, 12.765], [3.432, 8.34, 10.547], [1.627, 2.932, 8.12], [8.802, 3.104, 6.599], [10.285, 9.627, 9.953], [5.395, 8.51, 7.104], [6.852, 3.969, 9.025], [8.946, 3.065, 10.497], [4.216, 7.073, 9.82], [9.749, 0.4, 6.59], [2.838, 5.842, 6.246], [2.544, 3.109, 9.473], [8.638, 6.145, 10.616], [10.044, 5.509, 11.078], [6.639, 9.308, 7.839], [1.596, 1.596, 5.9], [10.121, 7.645, 13.889], [2.412, 4.269, 5.96], [6.141, 8.076, 11.667], [6.77, 1.725, 10.171], [9.667, 7.594, 5.597], [8.064, 9.692, 5.081], [3.25, 5.862, 9.351], [0.899, 9.18, 8.841], [7.376, 5.182, 8.091], [8.489, 5.841, 9.029], [10.184, 2.871, 12.936], [3.312, 1.762, 9.977], [4.582, 6.226, 20.869], [4.252, 7.976, 22.68], [3.104, 9.726, 22.254], [7.061, 4.476, 22.633], [8.32, 4.46, 18.252], [9.506, 7.979, 22.677], [7.104, 9.73, 20.674], [9.324, 8.39, 15.086], [0.44, 0.977, 21.147], [0.076, 2.548, 17.25], [5.697, 4.476, 21.155], [8.062, 9.665, 16.79], [3.107, 2.726, 22.251], [1.809, 4.482, 22.63], [9.08, 4.172, 15.316], [7.11, 6.22, 20.672], [3.097, 1.111, 18.87], [9.387, 0.895, 16.825], [4.58, 2.726, 20.861], [4.578, 9.729, 20.869], [9.831, 6.23, 20.864], [1.808, 0.977, 22.62], [9.505, 4.482, 22.68], [1.84, 9.886, 18.546], [3.516, 7.139, 17.872], [8.36, 6.227, 22.257], [5.695, 0.979, 21.158], [9.503, 0.972, 22.675], [8.358, 2.728, 22.262], [3.627, 9.615, 17.454], [1.854, 2.73, 20.667], [1.762, 2.615, 18.477], [7.109, 6.198, 18.396], [7.11, 2.727, 20.676], [5.601, 5.688, 17.144], [9.83, 2.731, 20.872], [0.658, 0.951, 19.073], [3.098, 4.085, 15.786], [9.824, 9.727, 20.859], [7.064, 7.976, 22.626], [9.974, 4.45, 17.013], [1.854, 9.724, 20.667], [1.859, 6.226, 20.667], [7.094, 2.691, 18.431], [9.725, 8.04, 17.129], [4.249, 0.981, 22.68], [7.331, 9.727, 18.657], [3.107, 6.226, 22.255], [3.196, 4.485, 17.912], [4.405, 1.171, 17.307], [1.934, 6.206, 18.536], [6.586, 4.212, 14.251], [0.777, 4.445, 18.962], [0.338, 9.808, 17.103], [0.445, 4.481, 21.153], [8.423, 0.947, 18.727], [1.811, 7.979, 22.624], [9.324, 1.158, 14.847], [0.945, 8.033, 18.979], [8.358, 9.726, 22.256], [7.061, 0.981, 22.635], [2.945, 7.18, 13.843], [5.827, 8.125, 18.942], [4.251, 4.472, 22.674], [0.444, 7.98, 21.149], [5.693, 7.978, 21.155], [0.353, 6.332, 17.176], [3.622, 8.902, 14.508], [5.93, 4.467, 19.144], [5.871, 0.834, 18.818], [7.742, 2.158, 16.642], [2.765, 2.213, 16.615], [0.108, 4.582, 13.982], [8.949, 2.812, 11.969], [5.302, 2.991, 17.316], [4.916, 4.451, 17.919], [8.498, 7.988, 18.768], [5.336, 8.167, 16.378], [7.21, 8.303, 15.526], [4.358, 9.303, 15.844], [4.005, 0.211, 13.814], [9.5, 6.183, 13.715], [7.848, 2.703, 14.766], [9.814, 1.375, 13.471], [7.891, 5.654, 14.824], [4.589, 8.312, 17.875], [7.418, 5.758, 11.646], [1.236, 4.371, 15.602], [4.59, 6.692, 16.518], [1.183, 1.948, 11.96], [8.086, 6.685, 16.621], [1.15, 7.536, 14.401], [4.888, 0.324, 15.547], [5.555, 3.417, 11.918], [5.009, 5.808, 12.788], [3.996, 3.572, 14.049]]}, "run_times": ["melt and quench of 2 cells with the learned potential PET-MAD, 64 runs (168 atoms): 2,767 to 6,503 s each on 4 vCPUs (AMD EPYC, Intel Xeon).", "r²SCAN relaxation, 128 runs (168 atoms): 121 to 727 s each on 16 vCPUs (AMD EPYC, Intel Xeon).", "HSE06 single point, 4 runs (168 atoms): 395 to 955 s each on 16 vCPUs (AMD EPYC, Intel Xeon)."]}